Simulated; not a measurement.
{"formula": "Ga2Te3", "space_group": "I4_1md", "property": "infrared spectrum", "method": {"name": "r²SCAN+rVV10, from the harmonic vibrations at Γ and the Born charges, with the response to a field in r²SCAN", "program": "dft", "known_error": "In our tests of r²SCAN on 200 measured infrared and Raman lines of 41 crystals, half of the frequencies were within 1.6% and nine in ten within 7%, soft ones worst, but no intensity was compared with a measurement."}, "notes": ["By symmetry, the optical modes are 5B1 + 2B2, seen in Raman spectra alone; 4A1 + 7E, seen in both Raman and infrared spectra; and 2A2, seen in neither.", "Only a few kinds of bond are examined in naming a mode's motion, so it may also stretch others.", "The lines are at their harmonic, transverse frequencies. Stability away from Γ wasn't calculated. Intensities are areas, averaged over directions and for a mole of the formula as it's written. A relative one has the largest as 100, and is null where symmetry forbids the line. Brackets give the direction of the field that is absorbed. Only the main shares of the kinetic energy are given.", "The values leave out spin–orbit coupling.", "The remaining notes are on the crystal's structure and ground state.", "The gap in r²SCAN+rVV10 is typically 20 to 30% too narrow, by our tests.", "With spin–orbit coupling a gap in r²SCAN+rVV10 is usually too narrow, so it needn't be nearer the real one than the gap without."], "structure": {"cell": {"a": 7.691, "c": 11.708}, "sites": [["Ga", "8b", 0, 0.2319, 0], ["Te", "4a", 0, 0, 0.6173], ["Te", "8b", 0, 0.2449, 0.2236]], "relaxed_in": "r²SCAN+rVV10", "starting_structure": "a calculated one from the Alexandria database"}, "values": {"infrared_active_lines": 11, "strongest_line_cm-1": 174, "its_intensity_km_per_mol": 326, "total_intensity_km_per_mol": 673, "highest_polar_longitudinal_frequency_cm-1": 261, "lines": [{"frequency_cm-1": 35, "symmetry": "E (⊥ c)", "relative_intensity": 1, "raman_active": true, "kinetic_energy": "Te 94%"}, {"frequency_cm-1": 39, "symmetry": "B2", "relative_intensity": null, "raman_active": true, "kinetic_energy": "Te 70%, Ga 30%"}, {"frequency_cm-1": 49, "symmetry": "E (⊥ c)", "relative_intensity": 0, "raman_active": true, "kinetic_energy": "Te 65%, Ga 35%"}, {"frequency_cm-1": 57, "symmetry": "B1", "relative_intensity": null, "raman_active": true, "kinetic_energy": "Te 79%, Ga 21%"}, {"frequency_cm-1": 58, "symmetry": "E (⊥ c)", "relative_intensity": 0, "raman_active": true, "kinetic_energy": "Te 78%, Ga 22%"}, {"frequency_cm-1": 71, "symmetry": "A2", "relative_intensity": null, "raman_active": false, "kinetic_energy": "Te 65%, Ga 35%"}, {"frequency_cm-1": 93, "symmetry": "A1 (∥ c)", "relative_intensity": 3, "raman_active": true, "kinetic_energy": "Te 73%, Ga 27%"}, {"frequency_cm-1": 121, "symmetry": "B1", "relative_intensity": null, "raman_active": true, "kinetic_energy": "Te 88%"}, {"frequency_cm-1": 132, "symmetry": "A1 (∥ c)", "relative_intensity": 0, "raman_active": true, "kinetic_energy": "Te 95%"}, {"frequency_cm-1": 136, "symmetry": "E (⊥ c)", "relative_intensity": 3, "raman_active": true, "kinetic_energy": "Te 95%"}, {"frequency_cm-1": 152, "symmetry": "B1", "relative_intensity": null, "raman_active": true, "kinetic_energy": "Te 93%"}, {"frequency_cm-1": 159, "symmetry": "B2", "relative_intensity": null, "raman_active": true, "kinetic_energy": "Ga 70%, Te 30%", "motion": "stretches Ga–Te"}, {"frequency_cm-1": 159, "symmetry": "A2", "relative_intensity": null, "raman_active": false, "kinetic_energy": "Ga 65%, Te 35%", "motion": "stretches Ga–Te"}, {"frequency_cm-1": 174, "symmetry": "E (⊥ c)", "relative_intensity": 100, "raman_active": true, "kinetic_energy": "Ga 63%, Te 37%", "motion": "stretches Ga–Te"}, {"frequency_cm-1": 188, "symmetry": "A1 (∥ c)", "relative_intensity": 42, "raman_active": true, "kinetic_energy": "Ga 60%, Te 40%", "motion": "stretches Ga–Te"}, {"frequency_cm-1": 198, "symmetry": "E (⊥ c)", "relative_intensity": 0, "raman_active": true, "kinetic_energy": "Ga 68%, Te 32%", "motion": "stretches Ga–Te"}, {"frequency_cm-1": 211, "symmetry": "B1", "relative_intensity": null, "raman_active": true, "kinetic_energy": "Ga 85%", "motion": "stretches Ga–Te"}, {"frequency_cm-1": 230, "symmetry": "E (⊥ c)", "relative_intensity": 44, "raman_active": true, "kinetic_energy": "Ga 74%, Te 26%", "motion": "stretches Ga–Te"}, {"frequency_cm-1": 239, "symmetry": "B1", "relative_intensity": null, "raman_active": true, "kinetic_energy": "Ga 75%, Te 25%", "motion": "stretches Ga–Te"}, {"frequency_cm-1": 257, "symmetry": "A1 (∥ c)", "relative_intensity": 12, "raman_active": true, "kinetic_energy": "Ga 82%, Te 18%", "motion": "stretches Ga–Te"}]}, "ground_state": {"method": "r²SCAN+rVV10", "program": "dft", "energy_above_hull_meV_per_atom": 32, "magnetic_order": "none"}, "notes_on_the_results": {"notes": ["The Born charges, as means over directions and each element's atoms, are 2.25 for Ga and −1.50 for Te. A line's dipole needn't follow from the mean Born charges, since their principal values run from 1.39 to 3.42 for Ga and from −2.51 to −0.65 for Te.", "The remaining notes are on the crystal's structure and ground state.", "The crystal lies 32 meV per atom above another structure of this formula, one from the Materials Project in space group Cc."]}, "run_times": {"this_property": ["r²SCAN+rVV10 finite-difference Γ-point phonons with their ground state (10 atoms, 75 k-points): 55 s on 16 vCPUs (AMD EPYC).", "r²SCAN DFPT permittivity and Born charges with their ground state (10 atoms, 75 k-points, 6×6×6 k-mesh for the density and further k-points of its own for the field's response): 45 s on 16 vCPUs (AMD EPYC).", "Together these used 27 vCPU-minutes."]}}